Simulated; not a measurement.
{"formula": "GaPaTe", "space_group": "I4/mmm", "property": "relaxed structure and formation energy", "method": {"name": "r²SCAN+rVV10", "program": "dft", "known_error": "On compounds of Pa to Cm in our tests, with or without rVV10, it missed over 50 measured formation enthalpies by 0.07 to 0.08 eV per atom and 147 volumes by 2.2% on average. Its competing phases and elements may have used any of our builds. Put on one zero, their energies agreed within 0.13 meV per atom in nine of ten, but about one magnetic run in fifty ended in another state."}, "notes": ["A learned potential took the relaxation's first steps, and DFT finished it. No distortion of lower symmetry was looked for, except any that an order of spins or orbitals brings, so the crystal may be unstable against one.", "The values with spin–orbit coupling rest on a further run, with no atom moved. All the others leave it out. With Pa to Cm we haven't tested the coupling's effect on the formation energy against measurement, and it can differ much between functionals and between programs.", "The hull is built from a list of measured and predicted phases of these elements, in the same method. Most of those were relaxed by a learned potential and then loosely by DFT, which in a few left the potential's cell as it was.", "In our tests the cohesive energies of Th to Cm missed by up to 1 eV per atom.", "The states at the Fermi level are averaged over about 0.1 eV.", "Our list of phases has no other structure of this formula, so none was compared.", "Few compounds of Pa have been made, so a missing competing phase is likelier than usual.", "Protactinium has no stable isotope, so this crystal is radioactive.", "DFT can miss strong correlation in the 5f bands of protactinium, so the real states at the Fermi level may be quite different."], "values": {"formation_energy_eV_per_atom": -0.7, "energy_above_hull_meV_per_atom": 42, "cohesive_energy_eV_per_atom": 4.83, "band_gap_eV": 0.0, "states_at_fermi_level_per_eV_per_atom": 0.76, "unenhanced_sommerfeld_coefficient_mJ_per_K2_per_mol_of_atoms": 1.79, "density_g_per_cm3": 9.59, "volume_Å3_per_atom": 24.73, "magnetic_order": "none", "formation_energy_with_spin_orbit_eV_per_atom": -0.722, "band_gap_with_spin_orbit_eV": 0.0, "states_at_fermi_level_with_spin_orbit_per_eV_per_atom": 0.86, "dimensions_of_bonding": 3, "is_polar": false, "nearest_neighbours_Å": {"Ga–Ga": 2.95, "Ga–Pa": 2.99, "Pa–Te": 3.1}, "neighbours": {"Ga": "4 Ga at 2.95 Å and 4 Pa at 2.99 Å", "Pa": "4 Ga at 2.99 Å and 5 Te (4 at 3.10 and 1 at 3.29 Å)", "Te": "5 Pa (4 at 3.10 and 1 at 3.29 Å) [TePa₅ square pyramid]"}, "lowest_mixture_of_other_formulas": [{"formula": "Pa7Te12", "space_group": "P-6", "share_of_atoms": 0.528, "formation_energy_eV_per_atom": -1.039, "structure_is_by_analogy": true}, {"formula": "PaGa2", "space_group": "P6/mmm", "share_of_atoms": 0.25, "formation_energy_eV_per_atom": -0.412, "structure_is_by_analogy": true}, {"formula": "PaGa3", "space_group": "R-3m", "share_of_atoms": 0.222, "formation_energy_eV_per_atom": -0.407, "structure_is_by_analogy": true}], "energy_above_that_mixture_meV_per_atom": 42}, "structure": {"cell": {"a": 4.174, "c": 17.037}, "sites": [["Ga", "4c", 0, 0.5, 0], ["Pa", "4e", 0, 0, 0.1258], ["Te", "4e", 0, 0, 0.3187]], "relaxed_in": "r²SCAN+rVV10", "before_relaxation": {"source": "a calculated one from the Alexandria database", "space_group": "I4/mmm", "cell": {"a": 4.229, "c": 16.847}, "sites": [["Ga", "4c", 0, 0.5, 0], ["Pa", "4e", 0, 0, 0.128], ["Te", "4e", 0, 0, 0.3223]]}}, "notes_on_the_results": {"notes": ["Through its 5 Te, Pa shares edges with 8 Pa, and corners with 4 Pa (Pa–Te–Pa 144°). That count leaves out Ga.", "The formation energy is relative to α-Ga, tetragonal Pa and trigonal Te.", "No lower state came from starting with parallel or opposed spins."]}, "run_times": {"relaxation_and_ground_state": ["The learned potential PET-MAD, first guess at the structure, which DFT may not use (6 atoms): 15 s on 4 vCPUs (Intel Xeon).", "r²SCAN+rVV10 single point, 8 runs (6 atoms): from 10 s (400 k-points, light settings) to 25 s (400 k-points, spin-polarised, light settings) on 4 vCPUs (Intel Xeon), summing to 2.2 min.", "r²SCAN+rVV10 single point, 4 runs (12 atoms, spin-polarised, light settings): from 7 s (196 k-points) to 21 s (200 k-points) on 16 vCPUs, summing to 59 s.", "r²SCAN+rVV10 relaxation (6 atoms, 243 k-points, 6 steps): 18 s on 4 vCPUs (Intel Xeon).", "r²SCAN+rVV10 single point with band energies (6 atoms, 400 k-points, bands at 157 k-points): 8 s on 16 vCPUs (Intel Xeon).", "r²SCAN+rVV10 single point with density of states (6 atoms, 147 k-points, 1,176-point k-mesh for the density of states): 18 s on 4 vCPUs (Intel Xeon).", "r²SCAN+rVV10+SOC single point with density of states (6 atoms, 147 k-points, 1,176-point k-mesh for the density of states): 20 s on 16 vCPUs (Intel Xeon).", "Together these used 36 vCPU-minutes."]}}